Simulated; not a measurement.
{"material": "amorphous SiO₂/largely crystalline HfO₂ with an oxide layer of 50% Eu and 50% Rb", "family": "dipole layers between amorphous silica and largely crystalline hafnia", "design": {"dopant": "Eu", "codopant": "Rb", "share": 50}, "added_cations_1e14_per_cm2": {"Eu": 3.63, "Rb": 3.63}, "method": "Learned potentials made this structure. NEP89 quenched the two films, and PET-MAD relaxed them, and then, with every mass set to 25 u, melted the middle of the stack at 5000 K, held it at 3200 K for 4.5 ps, cooled it to 1400 K in 9 ps and then to 100 K, and relaxed it. r²SCAN in VASP at 420 eV (PAW, Γ point, dipole correction) then relaxed it for up to 12 steps, towards 0.12 eV/Å. Atoms tagged 0 stayed where the potentials put them, and those tagged 2 moved as one body. A threshold shift is the vacuum step of a blank, which is the same stack with a layer of HfO₂, less this stack's. The learned potential is poor for open 4f shells, so it melted Y in place of Eu, and only the DFT relaxation tells the two apart. There Eu is trivalent, with its 4f electrons held in the core, so their levels are left out of the gap. Our DFT code has no PAW file of Eu, Gd or Yb with 4f in the core, so VASP calculated these cells. The undoped ones are our DFT code's.", "check_against_measurements": "This method missed its check: for six elements, differences between mean shifts were 0.32 V off, where 0.25 was allowed and predicting no change gives 0.44. That supports a large change's direction, and not its size. The other quantities are unchecked. No measured shift was compared for Eu. No measured shift was compared for Rb.", "limits": "There is no silicon channel, gate metal or fixed charge, and the layer was put at the interface by hand. The potentials have no explicit long-range electrostatics. PET-MAD's energies favour large dipoles more than r²SCAN's do, so it probably exaggerates differences between layers. The slab's free faces can set its gap. The melt's height is fixed by an assumed volume for each oxide, which the added thickness mostly repeats.", "note": "This is one small glass. Its step scatters from glass to glass by 0.6 to 1.2 V, depending on the layer, so only the mean of many is a prediction. A state's shares are of its weight inside VASP's PAW spheres, and another division would give other shares.", "zero_of_the_shifts": "The blank only adds HfO₂ to HfO₂, which should shift nothing, yet its vacuum step lies 0.26 ± 0.05 V from that of the stack with no layer, for an unknown cause. So the zero of these shifts is unsure by about that much, and those from the blank were mostly more negative than the measured ones.", "threshold_shift_of_all_cells_V": {"mean": -1.35, "standard_error": 0.097, "cells": 124, "mean_from_the_stack_with_no_layer": -1.085}, "r2SCAN": {"vacuum_step_hafnia_less_silica_eV": -0.894, "slab_gap_eV": 4.387, "highest_filled_state_shares": {"O": 0.92, "Si": 0.0, "Hf": 0.07, "Eu": 0.01, "Rb": 0.0}, "lowest_empty_state_shares": {"O": 0.29, "Si": 0.07, "Hf": 0.19, "Eu": 0.39, "Rb": 0.06}, "threshold_shift_V": -0.698, "largest_force_left_eV_per_angstrom": 0.095, "dopants": {"Eu": {"effective_coordination_number": 5.1, "oxygen_bond_angstrom": 2.28, "share_of_its_oxygens_on_Si": 0.18, "share_of_its_oxygens_on_Hf": 0.82}, "Rb": {"effective_coordination_number": 5.22, "oxygen_bond_angstrom": 2.911, "share_of_its_oxygens_on_Si": 0.6, "share_of_its_oxygens_on_Hf": 0.4}}, "Si_O_Si_bridges": 46, "oxygens_on_one_Si": 4, "O_O_bonds": 0}, "structure_from_the_learned_potentials": {"cell_angstrom": [10.5, 10.5, 29.0], "elements": "O O O Si O Si O Si O O O Si Si O Si O Si O O Si O O O Si Si O O O Si Si O Si O Si O Si O Si O Si O O Si O Si O O O O Si O O O O O O O O O O Si O Si O Si O O O O O Si O O O O O Hf O Hf Hf Hf Hf O O O O Hf O O Hf O O Hf O O Hf O O Hf O O O Hf O O O O Hf O Hf Hf O O O Hf O Hf O Hf O Hf O O Hf O O O O O O O O O O Hf Hf O Hf O Hf O O Hf O O Eu O Rb Eu O Rb O O O Rb O Rb Eu Eu O", "tags": "0001011001011100000101101101110001101010100110110100101011000011010100011111211122112121222222122211211121212212221112121112222121121121221221121111111111111111", "positions_angstrom": [[5.747, 2.725, 7.475], [1.735, 3.892, 5.506], [0.318, 4.396, 7.653], [6.331, 3.009, 8.971], [6.294, 5.914, 7.335], [4.824, 3.282, 11.552], [1.434, 3.898, 10.282], [0.259, 4.372, 6.026], [9.318, 0.576, 5.245], [8.04, 6.008, 11.983], [5.131, 6.697, 5.239], [9.964, 8.502, 11.18], [0.62, 4.883, 9.227], [0.764, 1.875, 11.91], [8.843, 1.992, 5.905], [10.344, 5.91, 5.622], [7.461, 5.685, 8.437], [9.013, 8.357, 5.885], [1.593, 8.544, 7.609], [7.049, 1.31, 11.314], [6.5, 4.325, 5.284], [5.411, 9.016, 9.846], [10.2, 9.937, 11.947], [5.953, 2.95, 5.886], [1.552, 7.873, 9.05], [6.104, 7.763, 11.946], [3.918, 0.04, 8.472], [9.816, 5.285, 10.157], [9.615, 5.679, 11.761], [4.181, 8.95, 8.831], [9.634, 3.344, 5.415], [9.035, 6.769, 6.087], [1.346, 0.962, 8.277], [1.872, 3.105, 11.702], [6.012, 2.273, 12.104], [6.416, 5.857, 5.706], [0.348, 8.552, 9.848], [2.049, 9.017, 6.126], [6.946, 1.694, 9.73], [10.226, 0.905, 8.308], [6.936, 6.509, 9.701], [4.352, 7.884, 7.578], [3.193, 3.701, 6.235], [1.489, 6.259, 9.065], [7.329, 7.161, 11.106], [0.735, 9.336, 5.269], [2.952, 8.324, 9.725], [4.8, 4.444, 12.643], [9.304, 1.963, 7.474], [5.439, 9.227, 11.489], [8.743, 6.346, 7.659], [9.842, 10.011, 7.581], [0.726, 6.643, 15.271], [4.4, 3.028, 5.322], [8.415, 8.341, 10.811], [3.531, 5.275, 6.716], [5.239, 3.648, 9.998], [3.371, 2.528, 11.399], [7.236, 1.981, 5.57], [2.794, 10.474, 6.234], [9.833, 9.723, 5.981], [7.792, 6.409, 5.131], [9.999, 0.993, 11.421], [8.556, 1.553, 11.957], [3.943, 6.858, 6.342], [9.807, 0.978, 9.838], [7.516, 4.09, 8.754], [10.414, 7.15, 11.998], [2.828, 7.73, 5.528], [3.059, 2.506, 7.357], [2.815, 0.906, 7.586], [6.66, 10.308, 11.684], [2.211, 2.738, 20.178], [3.968, 10.41, 18.209], [9.133, 1.646, 16.69], [0.376, 4.786, 18.369], [0.465, 5.567, 23.438], [3.958, 2.74, 18.177], [8.97, 10.354, 17.454], [0.394, 1.201, 19.732], [2.216, 8.231, 22.334], [7.464, 5.568, 23.438], [3.724, 6.566, 14.918], [9.252, 2.735, 20.119], [7.465, 6.82, 21.855], [4.002, 7.786, 18.048], [9.214, 8.231, 22.336], [5.644, 2.773, 20.173], [7.462, 4.096, 22.05], [5.711, 2.98, 22.34], [0.463, 9.346, 22.051], [9.212, 4.42, 23.866], [7.465, 0.315, 23.444], [7.462, 1.569, 21.863], [2.332, 4.428, 16.257], [0.464, 0.314, 23.445], [5.718, 9.668, 23.866], [2.214, 4.418, 23.868], [2.102, 3.731, 18.238], [0.632, 2.353, 18.092], [7.467, 9.348, 22.047], [5.7, 8.029, 20.22], [7.514, 6.853, 19.604], [9.018, 0.272, 19.567], [5.709, 1.612, 23.817], [2.736, 5.365, 19.23], [2.212, 6.86, 23.806], [9.345, 3.517, 17.824], [5.714, 6.863, 23.808], [3.963, 5.567, 23.436], [5.65, 3.882, 18.2], [3.96, 4.094, 22.048], [9.212, 9.666, 23.869], [9.215, 1.61, 23.817], [2.206, 9.261, 18.4], [9.149, 8.897, 16.144], [2.405, 7.036, 16.309], [2.211, 1.608, 23.819], [5.689, 9.376, 18.623], [5.711, 4.422, 23.862], [3.915, 1.366, 19.758], [5.698, 5.58, 19.26], [2.301, 7.966, 20.146], [2.212, 2.977, 22.343], [0.464, 6.819, 21.853], [3.964, 6.82, 21.853], [2.216, 9.665, 23.864], [6.978, 0.276, 17.926], [9.216, 6.861, 23.81], [5.704, 0.23, 20.112], [2.188, 0.198, 19.955], [0.464, 1.567, 21.861], [2.462, 8.962, 16.295], [9.388, 4.533, 16.069], [9.212, 2.979, 22.342], [4.038, 6.727, 19.741], [3.961, 1.568, 21.861], [5.717, 8.231, 22.334], [8.515, 5.578, 18.474], [3.966, 0.315, 23.444], [3.968, 9.347, 22.05], [0.942, 7.478, 17.858], [7.384, 1.492, 19.731], [0.464, 4.094, 22.051], [7.389, 2.966, 18.251], [9.532, 6.879, 16.776], [9.223, 7.718, 20.213], [5.065, 9.118, 14.925], [0.542, 6.444, 19.721], [5.536, 4.193, 16.264], [7.603, 3.084, 14.482], [0.462, 10.221, 18.134], [9.996, 4.599, 12.834], [2.053, 3.878, 13.128], [0.738, 10.028, 14.587], [7.255, 8.104, 18.099], [3.186, 6.788, 12.071], [4.067, 4.507, 14.738], [0.582, 4.579, 14.705], [4.164, 9.457, 12.348]]}, "structure_after_r2SCAN": {"cell_angstrom": [10.5, 10.5, 29.0], "elements": "O O O Si O Si O Si O O O Si Si O Si O Si O O Si O O O Si Si O O O Si Si O Si O Si O Si O Si O Si O O Si O Si O O O O Si O O O O O O O O O O Si O Si O Si O O O O O Si O O O O O Hf O Hf Hf Hf Hf O O O O Hf O O Hf O O Hf O O Hf O O Hf O O O Hf O O O O Hf O Hf Hf O O O Hf O Hf O Hf O Hf O O Hf O O O O O O O O O O Hf Hf O Hf O Hf O O Hf O O Eu O Rb Eu O Rb O O O Rb O Rb Eu Eu O", "tags": "0001011001011100000101101101110001101010100110110100101011000011010100011111211122112121222222122211211121212212221112121112222121121121221221121111111111111111", "positions_angstrom": [[5.747, 2.725, 7.475], [1.735, 3.892, 5.506], [0.318, 4.396, 7.653], [6.345, 2.995, 8.947], [6.294, 5.914, 7.335], [4.761, 3.279, 11.423], [1.383, 3.89, 10.261], [0.259, 4.372, 6.026], [9.318, 0.576, 5.245], [8.04, 6.01, 12.002], [5.131, 6.697, 5.239], [9.953, 8.494, 11.184], [0.596, 4.895, 9.216], [0.734, 1.851, 11.894], [8.843, 1.992, 5.905], [10.344, 5.91, 5.622], [7.461, 5.685, 8.437], [9.013, 8.357, 5.885], [1.593, 8.544, 7.609], [7.016, 1.306, 11.281], [6.5, 4.325, 5.284], [5.428, 9.002, 9.819], [10.168, 9.928, 11.959], [5.953, 2.95, 5.886], [1.545, 7.882, 9.054], [6.092, 7.772, 11.945], [3.918, 0.04, 8.472], [9.774, 5.315, 10.105], [9.609, 5.667, 11.725], [4.183, 8.951, 8.825], [9.634, 3.344, 5.415], [9.035, 6.769, 6.087], [1.346, 0.962, 8.277], [1.838, 3.08, 11.657], [5.939, 2.273, 12.015], [6.416, 5.857, 5.706], [0.346, 8.568, 9.855], [2.049, 9.017, 6.126], [6.954, 1.677, 9.693], [10.226, 0.905, 8.308], [6.93, 6.488, 9.71], [4.352, 7.884, 7.578], [3.193, 3.701, 6.235], [1.474, 6.269, 9.07], [7.315, 7.15, 11.115], [0.735, 9.336, 5.269], [2.952, 8.329, 9.711], [4.753, 4.53, 12.395], [9.304, 1.963, 7.474], [5.428, 9.225, 11.458], [8.743, 6.346, 7.659], [9.842, 10.011, 7.581], [0.636, 6.572, 15.061], [4.4, 3.028, 5.322], [8.405, 8.324, 10.806], [3.531, 5.275, 6.716], [5.187, 3.615, 9.884], [3.325, 2.492, 11.305], [7.236, 1.981, 5.57], [2.794, 10.474, 6.234], [9.833, 9.723, 5.981], [7.792, 6.409, 5.131], [9.962, 0.976, 11.415], [8.519, 1.555, 11.93], [3.943, 6.858, 6.342], [9.796, 0.952, 9.831], [7.516, 4.09, 8.754], [10.41, 7.129, 11.972], [2.828, 7.73, 5.528], [3.059, 2.506, 7.357], [2.815, 0.906, 7.586], [6.646, 10.305, 11.659], [2.116, 2.691, 19.877], [3.916, 10.336, 17.927], [9.092, 1.733, 16.343], [0.35, 4.831, 17.778], [0.367, 5.541, 23.12], [3.871, 2.697, 17.893], [8.946, 10.451, 17.118], [0.344, 1.218, 19.431], [2.118, 8.205, 22.015], [7.366, 5.541, 23.12], [3.684, 6.646, 14.714], [9.186, 2.746, 19.816], [7.368, 6.794, 21.536], [3.815, 7.68, 17.724], [9.116, 8.204, 22.018], [5.552, 2.72, 19.879], [7.365, 4.07, 21.732], [5.614, 2.954, 22.022], [0.366, 9.32, 21.732], [9.115, 4.393, 23.547], [7.368, 0.289, 23.126], [7.364, 1.543, 21.544], [2.399, 4.495, 16.085], [0.367, 0.288, 23.126], [5.621, 9.642, 23.548], [2.116, 4.391, 23.55], [2.045, 3.74, 17.996], [0.548, 2.403, 17.818], [7.369, 9.322, 21.729], [5.583, 8.007, 19.9], [7.392, 6.816, 19.343], [8.974, 0.306, 19.233], [5.611, 1.586, 23.498], [2.591, 5.31, 19.091], [2.115, 6.834, 23.488], [9.244, 3.54, 17.572], [5.616, 6.836, 23.49], [3.865, 5.541, 23.118], [5.567, 3.834, 17.98], [3.863, 4.068, 21.73], [9.114, 9.64, 23.55], [9.118, 1.584, 23.498], [2.102, 9.242, 18.107], [9.056, 9.002, 15.833], [2.324, 7.057, 16.065], [2.114, 1.581, 23.501], [5.635, 9.338, 18.316], [5.614, 4.396, 23.544], [3.839, 1.312, 19.458], [5.586, 5.55, 18.993], [2.218, 7.963, 19.848], [2.114, 2.951, 22.025], [0.366, 6.793, 21.535], [3.867, 6.794, 21.535], [2.119, 9.639, 23.545], [6.952, 0.202, 17.633], [9.119, 6.834, 23.492], [5.644, 0.198, 19.792], [2.111, 0.181, 19.634], [0.366, 1.541, 21.543], [2.376, 8.979, 16.002], [9.095, 4.59, 15.851], [9.114, 2.953, 22.024], [3.907, 6.698, 19.454], [3.863, 1.542, 21.543], [5.619, 8.205, 22.016], [8.539, 5.524, 18.401], [3.869, 0.288, 23.126], [3.871, 9.321, 21.732], [0.844, 7.549, 17.579], [7.308, 1.447, 19.44], [0.366, 4.068, 21.733], [7.305, 2.922, 17.994], [9.342, 6.914, 16.472], [9.067, 7.776, 19.909], [5.099, 9.062, 14.794], [0.353, 6.382, 19.389], [5.565, 4.193, 16.075], [7.509, 3.1, 14.282], [0.418, 10.296, 17.785], [10.021, 4.515, 12.705], [2.066, 3.816, 13.088], [0.814, 10.494, 14.545], [7.093, 7.944, 17.743], [3.026, 6.846, 12.032], [4.078, 4.558, 14.536], [0.504, 4.458, 14.686], [4.131, 9.485, 12.275]]}, "run_times": ["melt and quench of 2 cells with the learned potential PET-MAD, 64 runs (160 atoms): 1,997 to 6,272 s each on 4 vCPUs (AMD EPYC, Intel Xeon).", "r²SCAN relaxation in VASP, 124 runs (160 atoms): 859 to 5,820 s each on 16 vCPUs (AMD EPYC, Intel Xeon).", "HSE06 single point in VASP, 4 runs (160 atoms): 1,174 to 1,704 s each on 16 vCPUs (AMD EPYC).", "r²SCAN relaxation in VASP, with no result as it passed its time limit: 24,004 s on 16 vCPUs (AMD EPYC)."]}